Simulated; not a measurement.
{"formula": "ZrVP", "space_group": "P4/nmm", "property": "orbital make-up of the electronic states", "method": {"name": "r²SCAN, with Löwdin's projections of the states", "program": "our DFT code", "known_error": "In our tests on 61 crystals, our DFT code and VASP agreed within 0.05 eV on a centre and 1 point on a share nine times in ten, but another choice of orbitals often changes a share by 10 to 60% of itself, and typically moves a centre by 0.1 eV, or by 0.3 for an early metal's d and 0.7 for a metal's p."}, "notes": ["Our DFT code projects the states on free atoms' orbitals, made orthogonal by Löwdin's method, and our own script averages over energy, so counts and shares are approximate.", "A shell's centre is the mean energy of the middle 80% of its filled states, over all its element's atoms, and its marks are the means around their 10% and 90% points. Its count includes its share of the bonds, so a formally empty shell has one too.", "Energies are from the Fermi level, and states are counted down to −17 eV. A shell may have gaps between its marks, so its centre is a mean and needn't be a level. Weight in a distant band can pull a mark far out, and the centre too.", "Densities of states are of both spins, and are converged to about 5%, except beside narrow peaks and in dips. Those at the Fermi level are averaged over about 0.1 eV, so beside a steep edge they take in its tail.", "The rest of the states lies in shells that aren't named, such as most elements' outer s, or in no orbital, as between the atoms. Most metals' empty p shells aren't projected on, so their neighbours' counts and shares take in part of that weight."], "values": {"filled_shells": {"Zr 4d": {"electrons_per_atom": 3.3, "centre_eV": -2.7, "lower_mark_eV": -7.2, "upper_mark_eV": -0.6}, "V 3d": {"electrons_per_atom": 4.1, "centre_eV": -2.11, "lower_mark_eV": -5.1, "upper_mark_eV": -0.6}, "P 3p": {"electrons_per_atom": 3.7, "centre_eV": -4.78, "lower_mark_eV": -6.2, "upper_mark_eV": -3.1}}, "states_at_the_fermi_level_per_eV_per_atom": 0.6, "mean_states_per_eV_per_atom_in_ranges_from_the_fermi_level": {"−1.5 to 0 eV": 0.56, "−0.3 to 0 eV": 0.5, "0 to 0.3 eV": 0.67, "0 to 1.5 eV": 0.84}, "shares_at_the_fermi_level_percent": {"V 3d": 52, "Zr 4d": 36, "P 3p": 5, "the rest": 6}, "states_at_the_fermi_level_per_eV_per_atom_of_its_element": {"Zr 4d": 0.66, "V 3d": 0.93, "P 3p": 0.096}}, "structure": {"origin_choice": 2, "cell": {"a": 3.622, "c": 7.028}, "sites": [["Zr", "2c", 0.25, 0.25, 0.3563], ["V", "2a", 0.75, 0.25, 0], ["P", "2c", 0.25, 0.25, 0.756]], "relaxed_in": "r²SCAN", "starting_structure": "a calculated one from the Alexandria database"}, "ground_state": {"method": "r²SCAN", "program": "our DFT code", "energy_above_hull_meV_per_atom": 12, "magnetic_order": "none"}, "notes_on_the_results": {"notes": ["Within 1.5 eV of the Fermi level the density of states, per eV and atom and averaged over about 0.1 eV, is highest (1.34) at the upper end of that range. Within 1.5 eV of the Fermi level it is lowest (0.34) at −0.35 eV.", "The remaining notes are on the crystal's structure and ground state.", "The crystal's relaxation began in space group Pmmn with 6 atoms in the primitive cell, and ended within 0.03 Å of the higher symmetry of space group P4/nmm.", "The crystal lies 12 meV per atom above another structure of this formula, a measured one (COD 1534680) in space group Pnma."]}, "run_times": {"this_property": ["Our DFT code, r²SCAN single point with density of states (6 atoms, 500 k-points, 3,240-point k-mesh for the density of states): 27 s on 4 vCPUs (AMD EPYC)."]}}